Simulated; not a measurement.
{"formula": "Fe6GaGe", "space_group": "P4/mmm", "property": "magnetocrystalline anisotropy and orbital moments", "method": {"name": "r²SCAN with spin–orbit coupling, in the projected form, by second variation, summed by tetrahedra, without the spins' canting", "program": "dft", "known_error": "On 20 ferromagnetic metals in our tests, given their measured structures and orders, it had the measured easy direction for 16 and the anisotropy constant within a factor of two for 10, but another order can reverse its sign. r²SCAN has no unique form for spins that can tilt. On 60 random magnets with small cells, in the DFT code but with smearing, older PAW data and coarser k-meshes, the spin–orbit part in its multicollinear form, which we trust less, differed from the projected form's by a median of 21%, and had the other sign for 6."}, "notes": ["The anisotropy is for 0 K, and includes the dipolar energy. We haven't tested the orbital moments against measurements.", "An element's sites are numbered as they come in the structure.", "The remaining notes are on the crystal's structure and ground state.", "r²SCAN puts the magnetic metals Cr, Fe and Co too low in energy beside many of their compounds, so one that has been made can seem unstable, most of all where that element is among its competing phases.", "r²SCAN can give a metal moments that are too large, or that the real one lacks, and can choose the wrong order."], "caution": "The crystal's structure or ground state is in some doubt; see the notes after the results.", "values": {"anisotropy_constant_MJ_per_m3": -1.06, "anisotropy_energy_meV_per_magnetic_atom": -0.11, "easy_plane_at_right_angles_to": "c", "direction_is_clear_of_the_k_point_error": true, "field_that_turns_it_out_of_the_plane_T": 1.5, "spin_magnetisation_T": 1.82, "orbital_moments_μB": {"spins along c": {"Fe1": 0.047, "Fe2": 0.045, "Fe3": 0.058, "Ga": -0.002}, "spins along a": {"Fe1": 0.048, "Fe2": 0.047, "Fe3": 0.074, "Ga": -0.001}}}, "structure": {"cell": {"a": 4.249, "c": 5.363}, "sites": [["Fe", "1a", 0, 0, 0], ["Fe", "1d", 0.5, 0.5, 0.5], ["Fe", "4i", 0, 0.5, 0.2471], ["Ga", "1b", 0, 0, 0.5], ["Ge", "1c", 0.5, 0.5, 0]], "relaxed_in": "r²SCAN", "starting_structure": "a calculated one from the Open Quantum Materials Database"}, "ground_state": {"method": "r²SCAN", "program": "dft", "energy_above_hull_meV_per_atom": 49, "magnetic_order": "ferromagnetic"}, "notes_on_the_results": {"notes": ["Spin–orbit coupling is added to the collinear state by second variation. In r²SCAN the spin moments within atomic spheres are Fe1 2.69, Fe2 2.70, Fe3 2.60, Ga −0.09, Ge −0.06 μB.", "The spins lie in the plane at right angles to c. Along c they cost 0.107 meV per magnetic atom more, so K = −1.06 MJ/m³, to within about 0.08 from the k-points and how they are summed.", "In meV per magnetic atom, the energy along a less that along c is made of −0.092 from spin–orbit coupling in second variation with smearing, −0.016 from removing the smearing and +0.001 from the dipolar fields between the atoms (without a sample's shape). Half the change in each element's spin–orbit energy is Fe −0.101, Ga +0.003, Ge +0.007. That splits what two elements cause together equally between them, and would add up to the first part if second order were exact.", "Orbital moments are means over a site's atoms, projected on orthogonalised (Löwdin) atomic orbitals, in second variation, and positive where parallel to the atom's spin.", "As a magnet it has no easy axis, and so no magnetic hardness.", "The dipolar part is summed over the spin density of the run without spin–orbit coupling. It leaves out each atom's field on itself, taking an atom to be all the points that lie nearest to it.", "In its projected form, r²SCAN sees the spin density only along the direction that is being tested, so a tilt of the spins away from that direction has no exchange field. Symmetry lets the spins cant when they lie along some of these directions. The projected form leaves out the energy of that canting, which can exceed the whole anisotropy, and reverse its sign.", "The finest k-mesh has 15,309 points. The directions' energies are summed on it by tetrahedra, which have no smearing but converge more slowly with the k-mesh. The density, the spin and orbital moments and the elements' shares have a Gaussian smearing of 0.1 eV. The PAW data and the cutoff, of 561 eV, are the defaults of the DFT code.", "The remaining notes are on the crystal's structure and ground state.", "The crystal lies 49 meV per atom above another structure of this formula, one built by analogy with a form of Ni₆AlGe, in space group P4/mmm too but with its atoms arranged differently."]}, "run_times": {"this_property": ["r²SCAN single point (8 atoms, 567 k-points, spin-polarised): 54 s on 4 vCPUs (Intel Xeon).", "NumPy and SciPy, dipolar sum over the spin density: 8 s on 4 vCPUs (Intel Xeon).", "r²SCAN single point with force-theorem magnetic anisotropy, continued from the converged state, 2 runs (8 atoms, 567 k-points, spin-polarised): 11 min (4,536-point k-mesh for the non-self-consistent bands) and 16 min (15,309-point k-mesh for the non-self-consistent bands) on 4 vCPUs (Intel Xeon).", "Together these used 1.8 vCPU-hours."]}}